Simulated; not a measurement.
{"formula": "AlPuO3", "space_group": "Pm-3m", "property": "relaxed structure and formation energy", "method": {"name": "r²SCAN", "program": "dft", "known_error": "On compounds of Pa to Cm in our tests, with or without rVV10, it missed over 50 measured formation enthalpies by 0.07 to 0.08 eV per atom and 147 volumes by 2.2% on average."}, "notes": ["A learned potential took the relaxation's first steps, and DFT finished it. No distortion of lower symmetry was looked for, except any that an order of spins or orbitals brings, so the crystal may be unstable against one.", "The values with spin–orbit coupling rest on a further run, with no atom moved and the spins started along c. All the others leave it out. With Pa to Cm we haven't tested the coupling's effect on the formation energy against measurement, and it can differ much between functionals and between programs.", "The hull is built from a list of measured and predicted phases of these elements, in the same method. Most of those were relaxed by a learned potential and then loosely by DFT, which in a few left the potential's cell as it was.", "In our tests the cohesive energies of Th to Cm missed by up to 1 eV per atom.", "The density takes Pu's mass number as 244.", "The formation energy is relative to fcc Al, distorted δ-Pu (not its usual form, antiferromagnetic in r²SCAN, unlike the real metal) and O₂ molecules.", "A partly filled 5f shell has several states in r²SCAN, and a calculation can end in one that is up to 0.1 eV per atom above the lowest, with another gap and another ranking of the magnetic orders.", "The moments on plutonium are the spins alone, without the orbital moment, which opposes the spin and is usually as large or larger. The real moments on plutonium, and their order, may be quite different, or they may vanish. With five 5f electrons plutonium's real moment is about 1 μB at most, and with six it is zero, so a larger spin here doesn't mean a larger real moment.", "Plutonium has no stable isotope, so this crystal is radioactive.", "Its gap is called direct or indirect in the zone of the magnetic cell, which is twice as large as the crystal's primitive cell and folds its bands. r²SCAN puts the filled 5f levels of plutonium too high and the empty ones too low, so the real gap may be much wider than r²SCAN's, as it was by 1.5 to 2 eV in our tests of three dioxides.", "r²SCAN can choose the wrong magnetic order, or give one to a crystal that really has none."], "caution": "Some of these results are doubtful; see the notes after them.", "structure": {"cell": {"a": 3.745}, "sites": [["Al", "1a", 0, 0, 0], ["Pu", "1b", 0.5, 0.5, 0.5], ["O", "3d", 0.5, 0, 0]], "relaxed_in": "r²SCAN", "before_relaxation": {"source": "a calculated one from the Open Quantum Materials Database", "space_group": "Pm-3m", "cell": {"a": 3.757}, "sites": [["Al", "1a", 0, 0, 0], ["Pu", "1b", 0.5, 0.5, 0.5], ["O", "3d", 0.5, 0, 0]]}}, "values": {"formation_energy_eV_per_atom": -3.406, "energy_above_hull_meV_per_atom": 23, "cohesive_energy_eV_per_atom": 6.48, "band_gap_eV": 0.2, "gap_is_direct": false, "least_direct_gap_eV": 0.66, "density_g_per_cm3": 10.09, "volume_Å3_per_atom": 10.5, "magnetic_order": "antiferromagnetic", "kind_of_order_is_decided_in_this_method": true, "net_moment_μB_per_formula_unit": 0.0, "formation_energy_with_spin_orbit_eV_per_atom": -3.378, "band_gap_with_spin_orbit_eV": 0.17, "dimensions_of_bonding": 3, "is_polar": false, "nearest_neighbours_Å": {"Al–O": 1.87, "Pu–O": 2.65}, "neighbours": {"Al": "6 O at 1.87 Å [AlO₆ octahedron]", "Pu": "12 O at 2.65 Å [PuO₁₂ cuboctahedron]", "O": "2 Al at 1.87 Å (180° apart) and 4 Pu at 2.65 Å"}, "shortest_distances_of_other_pairs_Å": {"Al–Pu": 3.24, "Al–Al": 3.74, "Pu–Pu": 3.74}, "lowest_mixture_of_other_formulas": [{"formula": "Al2O3", "space_group": "R-3c", "share_of_atoms": 0.5, "formation_energy_eV_per_atom": -3.308, "structure_is_from": "the Materials Project"}, {"formula": "Pu2O3", "space_group": "Ia-3", "share_of_atoms": 0.5, "formation_energy_eV_per_atom": -3.435, "structure_is_from": "the Materials Project"}], "energy_above_that_mixture_meV_per_atom": -34}, "notes_on_the_results": {"notes": ["Through its 6 O, Al shares faces with 8 Pu, and corners with 6 Al (Al–O–Al 180°). Through its 12 O, Pu shares faces with 8 Al and 6 Pu, and corners with 12 Pu.", "The crystal lies 23 meV per atom above another structure of this formula, one built by analogy in space group Pnma. That structure has a formation energy of −3.429 eV per atom and 10.6 Å³ per atom, and is listed with 20 atoms in its primitive cell. On its own mesh of k-points, that structure's gap is 0.5 eV in r²SCAN (a full calculation may find another magnetic order, and a gap that differs by about 1 eV).", "A distortion to a lower symmetry strains the crystal by up to 1.2%, which is averaged out in the structure that is given. Before that averaging, Pu has 12 O (4 at 2.63 and 8 at 2.66 Å).", "Spin–orbit coupling changes the gap by at most a third, and on average narrows the direct gaps by under a third of the least one, so the bands are taken not to be inverted by it."]}, "run_times": {"relaxation_and_ground_state": ["The learned potential PET-OMat, first guess at the structure, which DFT may not use (5 atoms): 7 s on 4 vCPUs (AMD EPYC).", "r²SCAN single point, 29 runs (spin-polarised): from 5 s (5 atoms, 500 k-points, light settings) to 46 s (10 atoms, 882 k-points) on 4 vCPUs (Intel Xeon), summing to 7.4 min.", "r²SCAN single point, 2 runs (20 atoms, spin-polarised): 9 s (256 k-points, light settings) and 9 s (192 k-points) on 16 vCPUs (AMD EPYC).", "r²SCAN relaxation, 3 runs (5 atoms, spin-polarised): from 35 s (686 k-points, 4 steps) to 43 s (320 k-points, 5 steps) on 4 vCPUs (Intel Xeon), summing to 1.9 min.", "r²SCAN relaxation, 2 runs (spin-polarised): 16 s (10 atoms, 350 k-points, 5 steps) and 65 s (20 atoms, 80 k-points, 7 steps) on 16 vCPUs (Intel Xeon).", "r²SCAN single point with band energies (10 atoms, 7×7×7 k-mesh, bands at 107 k-points, spin-polarised): 9 s on 16 vCPUs (Intel Xeon).", "r²SCAN single point with band energies, 2 runs (10 atoms, spin-polarised): 13 s (7×7×7 k-mesh, bands at 7 k-points) and 16 s (5×5×5 k-mesh, bands at 10 k-points) on 4 vCPUs (Intel Xeon).", "r²SCAN+SOC single point with band energies (10 atoms, 5×5×5 k-mesh, bands at 10 k-points): 87 s on 4 vCPUs (Intel Xeon).", "r²SCAN+SOC single point with band energies (10 atoms, 5×5×5 k-mesh, with a search for the band edges over many further k-points): 81 s on 16 vCPUs (Intel Xeon).", "Together these used 96 vCPU-minutes."]}}